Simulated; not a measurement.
{"subject": "A step of wet etching: the Si–N bond of Si(OSiH₃)(NH₂)₂–NHSiH₃, attacked in water by HF₂⁻, with 3 further water molecules", "context": "The cluster is a free molecule that stands for one site of silicon oxynitride, with no lattice to hold it. The etchant is met in buffered and dilute HF. Clusters and etchants are crossed systematically, so this needn't be a workable etch, and one step's rate isn't a film's etch rate.", "cluster_smiles": "N[Si:1](N)(O[SiH3])[NH:2][SiH3]", "etchant_smiles": "[F-:3].F", "numbered_atoms": "1 is the centre, 2 leaves it, and 3 or an atom like it attacks. Protons on N, O, S and halogens are free to move, so the names are of the starting forms.", "total_charge": -1, "method": {"search": "A learned potential (OrbMol-v2), with a correction for the solvent that we fitted to DFT, searched at random for the complexes, intermediates and saddles, with protons passing directly or by way of the other molecules. It kept only paths on which the named etchant breaks the named bond, though a water may bind the centre too, and which leave the cluster's other bonds whole. So an attack by another of the molecules, on another bond or on a capping group may be faster. Most of that search ran on a quicker network that we taught to copy the potential, which then refined the lowest. All structures are closed shells, so no path by way of radicals, or of the solid's own electrons and holes, was searched.", "structures_and_vibrations": "B3LYP-D4 in PySCF, in a C-PCM continuum of water with SMD's radii (but at least 2 Å for metals), then converged the lowest candidates, followed each saddle downhill to both its ends by relaxations in short steps, and gave the vibrations, by differences of its forces. Its basis is def2-SVP on H to F, and def2-TZVP on heavier atoms without the main groups' f functions, with diffuse functions on N, chalcogens and halogens. Every structure, vibration and energy here is from DFT or beyond. ", "energies": "Final energies are single points by PySCF, in the def2-TZVPD basis with density fitting, in SMD's continuum of water at 25 °C, with SMD18's radii for Br and I and at least 2 Å for each metal. Elements past Kr have def2's scalar-relativistic core potentials, and there is no other relativity, no spin–orbit coupling and no counterpoise correction. The second continuum is C-PCM, with 1.2 times the van der Waals radii (1.32 Å for H, and at least 2.4 Å for metals) and no surface tensions. The values in a vacuum are on the same structures. There most ions with two or more negative charges don't bind their last electrons, which only the basis holds in. CCSD(T) is a composite estimate of its basis limit in a vacuum, with ωB97M-V's solvation energy added: Hartree–Fock in quadruple zeta, MP2's correlation extrapolated from triple and quadruple zeta (both by PySCF), and Psi4's DLPNO-CCSD(T) less its local MP2 in triple zeta, with its normal cut-offs, but for a tight one on pairs and looser ones on triples. The bases are jun-cc-pV(n+d)Z for H, B to F and Al to Cl, cc-pwCVnZ for the d block, and aug-cc-pwCVnZ less its highest diffuse shell for the heavier p block, with core potentials from Cu on. The d block's outer cores and the heavier p block's d shells are correlated, and other cores are frozen. On 14 small reactions of ours, the local approximation was 0.014 eV (0.6% of their mean size) from canonical CCSD(T) on average, and at most 0.04 eV (3%), and bound every complex a little too weakly.", "charges_and_bond_orders": "Charges, Wiberg's bond orders (both in intrinsic atomic orbitals) and frontier levels are ωB97M-V's in SMD. Atoms are numbered by their lines in that point's own structure, and angles are in degrees.", "free_energies": "A free energy adds to each method's energy the zero-point and thermal terms of a rigid rotor and harmonic oscillator, with Grimme's free-rotor entropy for soft modes, at 1 mol/L. Each state is the lowest arrangement that was found for it, with no symmetry number or entropy of conformers, so values are for one bond. Changes of conformer and of hydrogen bonds, the moves of protons away from an intermediate's centre or within the reactants' and products' complexes, and a metal's uptake of water are all taken to be fast.", "barriers_and_rates": "The barrier is the largest rise in free energy along the path, from the separate reactants, their complex, or any intermediate that is reached before that rise's top. B3LYP-D4, with estimated thermal terms, judges which minima off the path are so reached. But where such a minimum seemed deep enough to raise the barrier, and its way in lay within about 30 kJ/mol of that top, ωB97M-V at 25 °C settles it for all methods. Every method's barrier is along the path that is lowest by ωB97M-V, which needn't be its own lowest. Rates are Eyring's, with no tunnelling or recrossing. The continuum is that of pure water at 25 °C at every temperature, which is a rough stand-in for a hot or concentrated bath, and its own entropy is counted in the energy. Bringing molecules together costs a gas's entropy here, so a barrier from the separate reactants probably grows too fast with temperature, by roughly 15 kJ/mol in 100 K, and these rates give no reliable activation energy."}, "known_errors": "These calculations missed their check against measurements, in every method. On 31 measured rates of molecules in water, ωB97M-V's barriers are 13 kJ/mol (17%) off on average, which is over a hundredfold in rate. It orders 49 of 53 clearly different pairs of molecules' rates rightly, but its differences are about as far off as the measured ones are large. Against 19 etch rates of Si, Ge and their compounds, each taken as one site's barrier, it's 27 kJ/mol (30%) off, and orders only 16 of 21 clear pairs rightly, so it doesn't predict selectivities. Its 22 activation energies are 30 kJ/mol (51%) too low on average. No molecule tested an oxidation, fluoride's attack on Si, or any bond of Si or Ge but Si–O, and nothing tested HfO₂, ZrO₂, a low-k film or any III–V compound but AlN. For Si–N bonds, ωB97M-V's barriers are 38 kJ/mol (40%) too low on average against six etch rates of silicon nitride, and they wrongly make it faster than silica in dilute HF. In our own tests, three new searches in place of the one, with an earlier and less thorough way of following them up, moved 102 barriers by 4 kJ/mol (6%) on average, 13 of them by over 10, and by at most 26. Converging and vibrating the structures again in a triple-zeta basis on every atom moved 21 smaller cases' barriers by 1.2 kJ/mol (1.4%) on average, and by at most 4. The forces leave out the grid's response. Adding it, on a finer grid, moved 34 structures' free energies by 0.3 kJ/mol on average (0.4% of a typical barrier), and by at most 3.", "separate_reactants": {"about": "The zero of every level is the cluster alone at 1 mol/L, and the etchant together with its waters at 1 mol/L, each in the continuum. The etchant's waters are arranged as in a further search, for forms with fewer hydrogen bonds, whose softer vibrations lower the free energy. ", "cluster": {"centre": "Si2", "centre's_charge": 1.8, "centre's_neighbours": [{"atoms": "Si2–N4", "group": "NH(Si), which leaves", "length_ang": 1.722, "bond_order": 0.75, "charge": -1.2, "hydrogen_bonds_accepted": 0}, {"atoms": "Si2–N1", "group": "NH₂", "length_ang": 1.71, "bond_order": 0.82, "charge": -1.06, "hydrogen_bonds_accepted": 0, "angle_from_the_leaving_atom": 120}, {"atoms": "Si2–N3", "group": "NH₂", "length_ang": 1.702, "bond_order": 0.84, "charge": -1.05, "hydrogen_bonds_accepted": 0, "angle_from_the_leaving_atom": 108}, {"atoms": "Si2–O6", "group": "O(Si)", "length_ang": 1.654, "bond_order": 0.67, "charge": -1.02, "hydrogen_bonds_accepted": 0, "angle_from_the_leaving_atom": 101}], "highest_filled_eV": -9.398, "lowest_empty_eV": 0.854}, "etchant_with_its_waters": {"molecules": "HF₂⁻ + 3 H₂O", "highest_filled_eV": -11.33, "imaginary_modes_counted_as_real_per_cm": ["52i"]}}, "mechanism": "associative: the centre takes a new group, and the bond breaks afterwards", "lowest_path_found": [{"point": "the reactants' complex", "molecules": "Si₃H₁₂N₃O⁺ + 2 F⁻ + 3 H₂O", "free_energy_at_25_C_kJ_per_mol": {"ωB97M-V": 40.8, "PBE0-D3(BJ)": 30.1, "r²SCAN-D4": 27.7, "LC-ωPBE-D3(BJ)": 37.3, "ωB97M-V in C-PCM": 50.7}, "energy_without_thermal_terms_by_ωB97M-V_kJ_per_mol": -45.4, "centre": "Si2", "centre's_charge": 1.83, "centre's_neighbours": [{"atoms": "Si2–N6", "group": "NH(Si), which leaves", "length_ang": 1.694, "bond_order": 0.83, "charge": -1.19, "hydrogen_bonds_accepted": 0}, {"atoms": "Si2–N1", "group": "NH₂", "length_ang": 1.698, "bond_order": 0.85, "charge": -1.03, "hydrogen_bonds_accepted": 1, "angle_from_the_leaving_atom": 113}, {"atoms": "Si2–N3", "group": "NH₃", "length_ang": 1.803, "bond_order": 0.59, "charge": -0.84, "hydrogen_bonds_accepted": 0, "angle_from_the_leaving_atom": 112}, {"atoms": "Si2–O4", "group": "O(Si)", "length_ang": 1.626, "bond_order": 0.74, "charge": -1.0, "hydrogen_bonds_accepted": 0, "angle_from_the_leaving_atom": 106}]}, {"point": "saddle 1", "what": "Between the two ends of its descents, Si2–F9 forms.", "unstable_mode_per_cm": "99i", "that_mode_mostly_changes": ["Si2–F9"], "free_energy_at_25_C_kJ_per_mol": {"ωB97M-V": 52.2, "PBE0-D3(BJ)": 49.9, "r²SCAN-D4": 41.0, "LC-ωPBE-D3(BJ)": 53.1, "ωB97M-V in C-PCM": 62.8}, "energy_without_thermal_terms_by_ωB97M-V_kJ_per_mol": -39.3, "centre": "Si2", "centre's_charge": 1.82, "centre's_neighbours": [{"atoms": "Si2–N6", "group": "NH(Si), which leaves", "length_ang": 1.698, "bond_order": 0.82, "charge": -1.19, "hydrogen_bonds_accepted": 0}, {"atoms": "Si2–N1", "group": "NH₂", "length_ang": 1.709, "bond_order": 0.82, "charge": -1.01, "hydrogen_bonds_accepted": 1, "angle_from_the_leaving_atom": 124}, {"atoms": "Si2–N3", "group": "NH₃", "length_ang": 1.822, "bond_order": 0.57, "charge": -0.81, "hydrogen_bonds_accepted": 0, "angle_from_the_leaving_atom": 110}, {"atoms": "Si2–O4", "group": "O(Si)", "length_ang": 1.641, "bond_order": 0.71, "charge": -1.01, "hydrogen_bonds_accepted": 0, "angle_from_the_leaving_atom": 103}, {"atoms": "Si2–F9", "group": "F", "length_ang": 2.589, "bond_order": 0.1, "charge": -0.71, "hydrogen_bonds_accepted": 2, "angle_from_the_leaving_atom": 82}]}, {"point": "intermediate 1", "what": "an adduct", "molecules": "Si₃H₁₂N₃OF + F⁻ + 3 H₂O", "free_energy_at_25_C_kJ_per_mol": {"ωB97M-V": -25.2, "PBE0-D3(BJ)": -21.2, "r²SCAN-D4": -33.9, "LC-ωPBE-D3(BJ)": -20.5, "ωB97M-V in C-PCM": -14.7}, "energy_without_thermal_terms_by_ωB97M-V_kJ_per_mol": -117.3, "centre": "Si2", "centre's_charge": 1.8, "centre's_neighbours": [{"atoms": "Si2–N6", "group": "NH(Si), which leaves", "length_ang": 1.731, "bond_order": 0.76, "charge": -1.19, "hydrogen_bonds_accepted": 0}, {"atoms": "Si2–N1", "group": "NH₂", "length_ang": 1.741, "bond_order": 0.76, "charge": -1.01, "hydrogen_bonds_accepted": 1, "angle_from_the_leaving_atom": 123}, {"atoms": "Si2–N3", "group": "NH₃", "length_ang": 1.974, "bond_order": 0.43, "charge": -0.77, "hydrogen_bonds_accepted": 0, "angle_from_the_leaving_atom": 90}, {"atoms": "Si2–O4", "group": "O(Si)", "length_ang": 1.68, "bond_order": 0.66, "charge": -1.02, "hydrogen_bonds_accepted": 0, "angle_from_the_leaving_atom": 118}, {"atoms": "Si2–F9", "group": "F", "length_ang": 1.738, "bond_order": 0.46, "charge": -0.63, "hydrogen_bonds_accepted": 0, "angle_from_the_leaving_atom": 90}], "imaginary_modes_counted_as_real_per_cm": ["3i"]}, {"point": "saddle 2", "what": "Between the two ends of its descents, H24 moves from O12 to N6.", "unstable_mode_per_cm": "748i", "that_mode_mostly_changes": ["O12–H24", "N6–H24"], "free_energy_at_25_C_kJ_per_mol": {"ωB97M-V": 55.7, "PBE0-D3(BJ)": 48.9, "r²SCAN-D4": 35.4, "LC-ωPBE-D3(BJ)": 54.2, "ωB97M-V in C-PCM": 59.7}, "energy_without_thermal_terms_by_ωB97M-V_kJ_per_mol": -30.8, "note": "By ωB97M-V, with the thermal terms, it lies under a neighbouring minimum, and so is no barrier from that side.", "centre": "Si2", "centre's_charge": 1.81, "centre's_neighbours": [{"atoms": "Si2–N6", "group": "NH₂(Si), which leaves", "length_ang": 1.903, "bond_order": 0.51, "charge": -1.04, "hydrogen_bonds_accepted": 0}, {"atoms": "Si2–N1", "group": "NH₃", "length_ang": 1.854, "bond_order": 0.54, "charge": -0.81, "hydrogen_bonds_accepted": 0, "angle_from_the_leaving_atom": 89}, {"atoms": "Si2–N3", "group": "NH₂", "length_ang": 1.704, "bond_order": 0.86, "charge": -1.03, "hydrogen_bonds_accepted": 0, "angle_from_the_leaving_atom": 93}, {"atoms": "Si2–O4", "group": "O(Si)", "length_ang": 1.671, "bond_order": 0.66, "charge": -1.01, "hydrogen_bonds_accepted": 0, "angle_from_the_leaving_atom": 88}, {"atoms": "Si2–F9", "group": "F", "length_ang": 1.729, "bond_order": 0.48, "charge": -0.65, "hydrogen_bonds_accepted": 0, "angle_from_the_leaving_atom": 176}], "other_changing_bonds": [{"atoms": "N6–H24", "length_ang": 1.206, "bond_order": 0.52}, {"atoms": "O12–H24", "length_ang": 1.328, "bond_order": 0.34}]}, {"point": "intermediate 2", "what": "an adduct", "molecules": "Si₃H₁₃N₃OF⁺ + F⁻ + OH⁻ + 2 H₂O", "free_energy_at_25_C_kJ_per_mol": {"ωB97M-V": 61.7, "PBE0-D3(BJ)": 56.8, "r²SCAN-D4": 45.4, "LC-ωPBE-D3(BJ)": 61.3, "ωB97M-V in C-PCM": 67.4}, "energy_without_thermal_terms_by_ωB97M-V_kJ_per_mol": -33.8, "centre": "Si2", "centre's_charge": 1.82, "centre's_neighbours": [{"atoms": "Si2–N6", "group": "NH₂(Si), which leaves", "length_ang": 1.956, "bond_order": 0.45, "charge": -0.98, "hydrogen_bonds_accepted": 0}, {"atoms": "Si2–N1", "group": "NH₃", "length_ang": 1.836, "bond_order": 0.56, "charge": -0.83, "hydrogen_bonds_accepted": 0, "angle_from_the_leaving_atom": 88}, {"atoms": "Si2–N3", "group": "NH₂", "length_ang": 1.7, "bond_order": 0.87, "charge": -1.03, "hydrogen_bonds_accepted": 0, "angle_from_the_leaving_atom": 91}, {"atoms": "Si2–O4", "group": "O(Si)", "length_ang": 1.665, "bond_order": 0.67, "charge": -1.01, "hydrogen_bonds_accepted": 0, "angle_from_the_leaving_atom": 87}, {"atoms": "Si2–F9", "group": "F", "length_ang": 1.714, "bond_order": 0.49, "charge": -0.64, "hydrogen_bonds_accepted": 0, "angle_from_the_leaving_atom": 177}]}, {"point": "saddle 3", "what": "Between the two ends of its descents, H14 moves from N1 to O12.", "unstable_mode_per_cm": "790i", "that_mode_mostly_changes": ["O12–H14", "N1–H14"], "free_energy_at_25_C_kJ_per_mol": {"ωB97M-V": 57.7, "PBE0-D3(BJ)": 51.1, "r²SCAN-D4": 38.6, "LC-ωPBE-D3(BJ)": 56.5, "ωB97M-V in C-PCM": 61.6}, "energy_without_thermal_terms_by_ωB97M-V_kJ_per_mol": -29.2, "note": "By ωB97M-V, with the thermal terms, it lies under a neighbouring minimum, and so is no barrier from that side.", "centre": "Si2", "centre's_charge": 1.82, "centre's_neighbours": [{"atoms": "Si2–N6", "group": "NH₂(Si), which leaves", "length_ang": 1.994, "bond_order": 0.42, "charge": -0.96, "hydrogen_bonds_accepted": 0}, {"atoms": "Si2–N1", "group": "NH₃", "length_ang": 1.802, "bond_order": 0.61, "charge": -0.89, "hydrogen_bonds_accepted": 0, "angle_from_the_leaving_atom": 87}, {"atoms": "Si2–N3", "group": "NH₂", "length_ang": 1.704, "bond_order": 0.86, "charge": -1.03, "hydrogen_bonds_accepted": 0, "angle_from_the_leaving_atom": 90}, {"atoms": "Si2–O4", "group": "O(Si)", "length_ang": 1.67, "bond_order": 0.66, "charge": -1.01, "hydrogen_bonds_accepted": 0, "angle_from_the_leaving_atom": 86}, {"atoms": "Si2–F9", "group": "F", "length_ang": 1.714, "bond_order": 0.49, "charge": -0.64, "hydrogen_bonds_accepted": 0, "angle_from_the_leaving_atom": 178}], "other_changing_bonds": [{"atoms": "N1–H14", "length_ang": 1.214, "bond_order": 0.51}, {"atoms": "O12–H14", "length_ang": 1.311, "bond_order": 0.35}]}, {"point": "intermediate 3", "what": "an adduct", "molecules": "Si₃H₁₂N₃OF + F⁻ + 3 H₂O", "free_energy_at_25_C_kJ_per_mol": {"ωB97M-V": 17.3, "PBE0-D3(BJ)": 20.3, "r²SCAN-D4": 9.9, "LC-ωPBE-D3(BJ)": 20.1, "ωB97M-V in C-PCM": 25.9}, "energy_without_thermal_terms_by_ωB97M-V_kJ_per_mol": -80.2, "centre": "Si2", "centre's_charge": 1.79, "centre's_neighbours": [{"atoms": "Si2–N6", "group": "NH₂(Si), which leaves", "length_ang": 2.022, "bond_order": 0.4, "charge": -0.95, "hydrogen_bonds_accepted": 0}, {"atoms": "Si2–N1", "group": "NH₂", "length_ang": 1.742, "bond_order": 0.75, "charge": -1.01, "hydrogen_bonds_accepted": 1, "angle_from_the_leaving_atom": 89}, {"atoms": "Si2–N3", "group": "NH₂", "length_ang": 1.714, "bond_order": 0.82, "charge": -1.04, "hydrogen_bonds_accepted": 0, "angle_from_the_leaving_atom": 89}, {"atoms": "Si2–O4", "group": "O(Si)", "length_ang": 1.694, "bond_order": 0.61, "charge": -1.01, "hydrogen_bonds_accepted": 1, "angle_from_the_leaving_atom": 86}, {"atoms": "Si2–F8", "group": "F", "length_ang": 1.718, "bond_order": 0.49, "charge": -0.64, "hydrogen_bonds_accepted": 0, "angle_from_the_leaving_atom": 178}]}, {"point": "saddle 4", "what": "Between the two ends of its descents, Si2–N6 breaks.", "unstable_mode_per_cm": "148i", "that_mode_mostly_changes": ["Si2–N6"], "free_energy_at_25_C_kJ_per_mol": {"ωB97M-V": 35.4, "PBE0-D3(BJ)": 41.7, "r²SCAN-D4": 29.5, "LC-ωPBE-D3(BJ)": 44.7, "ωB97M-V in C-PCM": 42.3}, "energy_without_thermal_terms_by_ωB97M-V_kJ_per_mol": -56.1, "centre": "Si2", "centre's_charge": 1.84, "centre's_neighbours": [{"atoms": "Si2–N6", "group": "NH₂(Si), which leaves", "length_ang": 2.489, "bond_order": 0.19, "charge": -0.99, "hydrogen_bonds_accepted": 0}, {"atoms": "Si2–N1", "group": "NH₂", "length_ang": 1.718, "bond_order": 0.79, "charge": -1.02, "hydrogen_bonds_accepted": 1, "angle_from_the_leaving_atom": 83}, {"atoms": "Si2–N3", "group": "NH₂", "length_ang": 1.702, "bond_order": 0.84, "charge": -1.04, "hydrogen_bonds_accepted": 0, "angle_from_the_leaving_atom": 82}, {"atoms": "Si2–O4", "group": "O(Si)", "length_ang": 1.658, "bond_order": 0.66, "charge": -1.0, "hydrogen_bonds_accepted": 1, "angle_from_the_leaving_atom": 83}, {"atoms": "Si2–F9", "group": "F", "length_ang": 1.665, "bond_order": 0.55, "charge": -0.62, "hydrogen_bonds_accepted": 0, "angle_from_the_leaving_atom": 177}]}, {"point": "the products' complex", "molecules": "Si₂H₉N₂O₂F + SiH₅N + F⁻ + 2 H₂O", "free_energy_at_25_C_kJ_per_mol": {"ωB97M-V": -37.9, "PBE0-D3(BJ)": -33.9, "r²SCAN-D4": -48.1, "LC-ωPBE-D3(BJ)": -31.0, "ωB97M-V in C-PCM": -33.5}, "energy_without_thermal_terms_by_ωB97M-V_kJ_per_mol": -135.5, "centre": "Si2", "centre's_charge": 1.84, "centre's_neighbours": [{"atoms": "Si2–N6", "group": "NH₂(Si), which leaves", "length_ang": 4.08, "bond_order": 0, "charge": -1.03, "hydrogen_bonds_accepted": 1}, {"atoms": "Si2–N1", "group": "NH₂", "length_ang": 1.738, "bond_order": 0.76, "charge": -1.02, "hydrogen_bonds_accepted": 1}, {"atoms": "Si2–N3", "group": "NH₃", "length_ang": 1.982, "bond_order": 0.42, "charge": -0.78, "hydrogen_bonds_accepted": 0}, {"atoms": "Si2–O4", "group": "O(Si)", "length_ang": 1.676, "bond_order": 0.66, "charge": -1.02, "hydrogen_bonds_accepted": 0}, {"atoms": "Si2–F8", "group": "F", "length_ang": 1.721, "bond_order": 0.48, "charge": -0.65, "hydrogen_bonds_accepted": 0}, {"atoms": "Si2–O12", "group": "OH", "length_ang": 1.663, "bond_order": 0.73, "charge": -0.95, "hydrogen_bonds_accepted": 0}]}], "net_reaction": {"about": "That bond's reaction with the neutral reagent, between separate molecules in the continuum with no explicit water, each at 1 mol/L but for water, which is pure. Against eight measured equilibria, ωB97M-V's net reactions are 28 kJ/mol (109%) too favourable for the four in which HF replaces a borate's OH, and 6 (47%) off on average for the rest. Against the NBS tables (Wagman et al., J. Phys. Chem. Ref. Data 11, Suppl. 2, 1982), ωB97M-V in SMD hydrates a lone HF 14 kJ/mol (43%) too weakly, and a water 4 kJ/mol (16%) too strongly, which by itself makes the side with HF too high.", "smiles": "F + N[Si](N)(N[SiH3])O[SiH3] >> N[SiH3] + N[Si](N)(F)O[SiH3]", "free_energy_at_25_C_kJ_per_mol": {"ωB97M-V": -80.5, "PBE0-D3(BJ)": -75.7, "r²SCAN-D4": -84.8, "LC-ωPBE-D3(BJ)": -74.9, "CCSD(T)": -79.5, "ωB97M-V in C-PCM": -81.0}, "energy_without_thermal_terms_by_ωB97M-V_kJ_per_mol": -72.7}, "other_saddles_or_held_points": {"about": "These are the structures' own B3LYP-D4 energies, with no thermal terms, above the reactants' complex. None is on the paths above.", "list": [{"between": ["an adduct", "an adduct"], "is_a_saddle": true, "energy_kJ_per_mol": 0.2, "changing_bonds_ang": ["N–H 1.23", "O–H 1.29"]}, {"between": ["an adduct", "an adduct"], "is_a_saddle": true, "energy_kJ_per_mol": 3.2, "changing_bonds_ang": ["N–H 1.27", "O–H 1.24"]}, {"between": ["the products' complex", "an adduct"], "is_a_saddle": true, "energy_kJ_per_mol": 12.6, "changing_bonds_ang": ["Si–N 2.82"]}, {"between": ["intermediate 1", "an adduct"], "is_a_saddle": true, "energy_kJ_per_mol": 20.1, "changing_bonds_ang": ["N–H 1.31", "O–H 1.21"]}, {"between": ["an adduct", "an adduct"], "is_a_saddle": true, "energy_kJ_per_mol": 40.6, "changing_bonds_ang": ["Si–O 2.77"]}]}, "starts_in_the_search": 9311, "series": ["Si–NHSiH₃, with NH₂ or OSiH₃ on the centre, in which what changes is the number of OSiH₃ groups on the centre", "Si(OSiH₃)(NH₂)₂–NHSiH₃ with each etchant"], "structures_ang": {"the separate cluster": ["N -0.035 -0.396 -2.389", "Si -0.227 -0.539 -0.695", "N -1.629 -1.474 -0.460", "N 1.040 -1.217 0.255", "Si 2.023 -0.392 1.412", "O -0.251 1.017 -0.133", "Si -1.161 2.187 0.565", "H -0.049 -1.234 -2.967", "H 0.623 0.284 -2.763", "H -2.465 -1.341 -1.025", "H -1.845 -1.887 0.443", "H 1.264 -2.199 0.098", "H 1.221 0.198 2.516", "H 2.969 -1.380 1.990", "H 2.813 0.718 0.814", "H -0.248 3.176 1.188", "H -2.047 1.609 1.606", "H -1.997 2.869 -0.455"], "the reactants' complex": ["N 0.395 1.521 -0.270", "Si -0.363 0.306 0.641", "N -0.495 -1.088 -0.496", "O 0.437 -0.313 1.914", "Si 1.850 -0.646 2.694", "N -1.882 0.780 1.223", "Si -2.561 0.484 2.797", "F -1.835 -0.635 -2.728", "F 1.810 -1.721 -1.587", "O 0.474 -1.323 -3.882", "O -1.442 1.951 -2.556", "O 3.117 0.474 -1.230", "H 0.437 2.452 0.145", "H 1.295 1.297 -0.712", "H -0.890 -1.913 -0.031", "H -1.101 -0.893 -1.352", "H 1.747 -0.151 4.085", "H 2.975 0.025 1.998", "H 2.064 -2.112 2.695", "H -2.481 1.295 0.575", "H -1.811 1.189 3.866", "H -3.957 0.981 2.773", "H -2.555 -0.965 3.122", "H 3.495 0.423 -0.340", "H -0.408 -1.066 -3.515", "H 1.022 -1.488 -3.077", "H -0.796 1.933 -1.818", "H -1.644 0.987 -2.686", "H 0.456 -1.382 -0.889", "H 2.648 -0.401 -1.359"], "saddle 1": ["N 0.353 1.399 -0.793", "Si 0.076 0.196 0.389", "N -0.728 -1.259 -0.357", "O -1.120 0.783 1.346", "Si -2.477 1.691 1.518", "N 1.244 -0.306 1.514", "Si 1.120 -0.207 3.240", "F -2.048 -0.938 -2.587", "F 1.715 -0.921 -1.275", "O 0.440 -1.009 -3.614", "O -2.089 1.673 -2.348", "O 3.857 -1.401 0.029", "H 0.423 2.353 -0.435", "H 1.114 1.211 -1.443", "H 0.012 -1.905 -0.659", "H -1.322 -1.748 0.322", "H -2.272 3.034 0.924", "H -2.755 1.823 2.967", "H -3.622 1.025 0.852", "H 2.120 -0.686 1.149", "H 0.972 1.190 3.723", "H -0.034 -0.981 3.764", "H 2.372 -0.773 3.800", "H 3.887 -2.356 0.183", "H -0.499 -0.981 -3.311", "H 0.961 -0.979 -2.773", "H -1.247 1.708 -1.841", "H -2.179 0.697 -2.506", "H -1.322 -1.077 -1.234", "H 3.049 -1.255 -0.545"], "intermediate 1": ["N -0.290 -1.342 -1.292", "Si -0.806 -0.591 0.191", "N -0.708 1.169 -0.698", "O -2.441 -0.294 0.433", "Si -3.626 -1.106 1.226", "N 0.308 -0.045 1.399", "Si 0.927 -0.978 2.707", "F 1.928 1.829 -1.492", "F -0.904 -2.139 0.974", "O 2.546 -0.765 -1.350", "O 0.949 1.440 -3.895", "O 2.029 2.594 1.000", "H -0.467 -0.887 -2.185", "H -0.443 -2.344 -1.382", "H -1.019 1.911 -0.065", "H 0.248 1.422 -1.015", "H -3.296 -1.304 2.659", "H -3.902 -2.428 0.608", "H -4.858 -0.282 1.136", "H -1.322 1.218 -1.515", "H 1.880 -0.106 3.448", "H -0.115 -1.416 3.673", "H 1.677 -2.194 2.291", "H 0.744 0.874 1.297", "H 2.417 0.213 -1.393", "H 1.615 -1.091 -1.301", "H 1.339 1.596 -2.995", "H 0.702 0.503 -3.893", "H 2.050 2.316 0.044", "H 2.838 2.229 1.385"], "saddle 2": ["N -0.198 0.075 -1.728", "Si 0.445 -1.084 -0.431", "N -0.549 -2.320 0.190", "O 2.026 -0.750 -0.004", "Si 3.509 -1.311 -0.431", "N -0.112 0.164 0.893", "Si 0.747 0.130 2.436", "F -2.842 0.321 -1.554", "F 0.971 -2.123 -1.709", "O -3.138 -0.033 0.986", "O -2.336 2.920 -1.133", "O 0.165 2.413 -0.230", "H 0.098 -0.176 -2.674", "H 0.108 1.046 -1.519", "H -1.151 -2.219 1.001", "H -0.601 -3.241 -0.233", "H 3.829 -0.980 -1.842", "H 4.496 -0.645 0.453", "H 3.610 -2.780 -0.240", "H -1.133 0.107 1.042", "H 1.932 1.012 2.364", "H -0.173 0.656 3.477", "H 1.156 -1.239 2.822", "H 0.052 1.267 0.432", "H -3.486 0.803 1.327", "H -3.067 0.103 -0.004", "H -1.411 2.848 -0.781", "H -2.583 1.982 -1.320", "H -1.258 0.113 -1.715", "H 0.893 2.941 0.123"], "intermediate 2": ["N 0.026 0.258 -1.642", "Si 0.607 -1.003 -0.441", "N -0.337 -2.368 -0.070", "O 2.047 -0.570 0.275", "Si 3.640 -0.899 0.028", "N -0.281 0.040 0.955", "Si 0.372 -0.135 2.607", "F -2.636 0.186 -1.927", "F 1.405 -1.836 -1.709", "O -3.171 -0.396 0.519", "O -2.395 2.814 -1.401", "O -0.055 2.509 -0.143", "H 0.513 0.210 -2.540", "H 0.128 1.236 -1.229", "H -1.070 -2.401 0.631", "H -0.240 -3.240 -0.580", "H 4.103 -0.360 -1.275", "H 4.393 -0.238 1.120", "H 3.902 -2.358 0.074", "H -1.307 -0.124 0.930", "H 1.470 0.835 2.788", "H -0.725 0.178 3.554", "H 0.832 -1.519 2.836", "H -0.163 1.065 0.672", "H -3.013 -0.169 -0.446", "H -3.677 0.348 0.873", "H -1.509 2.802 -0.936", "H -2.546 1.866 -1.630", "H -1.011 0.161 -1.830", "H 0.699 3.110 -0.065"], "saddle 3": ["N -0.343 -0.343 -1.561", "Si 0.440 -1.163 -0.161", "N -0.422 -2.185 0.896", "O 2.012 -0.652 0.076", "Si 3.506 -1.210 -0.317", "N -0.080 0.416 0.941", "Si 0.914 0.708 2.399", "F -3.084 -0.050 -1.234", "F 0.941 -2.486 -1.129", "O -2.524 2.468 -1.861", "O -2.971 0.210 1.301", "O 0.134 2.117 -1.380", "H -0.126 -0.792 -2.454", "H -0.048 0.835 -1.586", "H -0.472 -3.187 0.741", "H -0.998 -1.879 1.672", "H 4.491 -0.282 0.291", "H 3.735 -2.574 0.222", "H 3.707 -1.228 -1.787", "H -1.096 0.387 1.163", "H 0.069 1.433 3.378", "H 1.344 -0.576 2.985", "H 2.068 1.549 2.023", "H 0.040 1.229 0.302", "H -1.540 2.454 -1.745", "H -2.791 1.538 -1.644", "H -3.065 0.112 0.302", "H -3.373 1.065 1.511", "H -1.383 -0.322 -1.470", "H 0.913 2.407 -1.876"], "intermediate 3": ["N -0.082 0.380 1.740", "Si -0.226 1.111 0.165", "N -1.717 1.578 -0.540", "O 1.188 1.180 -0.764", "Si 1.994 2.445 -1.443", "N -0.487 -0.735 -0.616", "Si -0.018 -0.934 -2.332", "F 0.015 2.695 0.785", "F 0.941 -2.368 1.049", "O -1.387 -3.187 1.984", "O 2.990 -0.925 0.276", "O -2.572 -0.630 2.479", "H 0.367 -0.538 1.796", "H 0.283 0.985 2.473", "H -1.460 -1.024 -0.465", "H -2.082 2.517 -0.422", "H 1.053 3.399 -2.080", "H 2.892 1.883 -2.480", "H 2.816 3.165 -0.439", "H 0.070 -1.411 -0.038", "H 1.425 -1.226 -2.398", "H -0.782 -2.085 -2.874", "H -0.367 0.279 -3.097", "H -2.358 0.973 -1.040", "H -0.500 -2.904 1.641", "H -1.857 -2.345 2.160", "H 2.268 -1.528 0.596", "H -1.712 -0.185 2.221", "H 2.497 -0.181 -0.114", "H -3.194 -0.386 1.778"], "saddle 4": ["N 1.128 0.742 1.153", "Si -0.200 1.514 0.385", "N -1.570 2.206 1.120", "O -0.387 0.943 -1.161", "Si -1.063 1.469 -2.571", "N -1.397 -0.588 0.972", "Si -2.778 -1.030 -0.010", "F 0.931 -2.235 1.086", "F 0.554 2.961 0.056", "O 0.754 -1.737 -1.490", "O 3.485 -2.366 0.824", "O 3.496 0.206 -0.365", "H 1.062 -0.241 1.425", "H 1.589 1.286 1.882", "H -1.594 3.207 1.297", "H -2.302 1.705 1.607", "H -0.405 2.717 -3.031", "H -2.512 1.726 -2.387", "H -0.867 0.402 -3.577", "H -0.638 -1.292 0.967", "H -3.763 0.076 0.049", "H -3.445 -2.274 0.458", "H -2.334 -1.238 -1.405", "H -1.639 -0.446 1.957", "H 0.403 -0.829 -1.460", "H 0.840 -1.977 -0.530", "H 3.887 -2.356 1.705", "H 2.494 -2.340 0.983", "H 2.652 0.491 0.065", "H 3.617 -0.700 -0.003"], "the products' complex": ["N 0.439 -2.597 1.335", "Si -0.378 -1.428 0.342", "N 1.276 -0.337 0.316", "O -0.264 -1.444 -1.330", "Si -1.187 -2.085 -2.526", "N 0.738 2.111 -1.355", "Si -0.707 2.008 -2.302", "F -1.813 -2.378 0.305", "F 0.371 1.233 2.606", "O 0.630 3.487 1.378", "O 0.647 -1.103 3.866", "O -1.196 -0.166 1.054", "H 1.449 -2.705 1.272", "H -0.001 -3.507 1.452", "H 1.483 0.076 1.233", "H 2.102 -0.853 0.003", "H -1.319 -3.558 -2.393", "H -0.508 -1.794 -3.812", "H -2.543 -1.481 -2.560", "H 0.693 2.678 -0.497", "H -0.492 1.028 -3.394", "H -1.130 3.290 -2.939", "H -1.815 1.562 -1.426", "H 1.146 0.461 -0.337", "H -0.192 3.977 1.521", "H 0.512 2.630 1.881", "H 0.537 -1.693 3.084", "H 0.568 -0.197 3.477", "H 1.599 2.334 -1.856", "H -0.645 0.451 1.602"]}, "run_times": ["search by a learned potential (OrbMol-v2) plus a model of solvation (30 atoms): 974 s on 32 vCPUs (AMD EPYC).", "convergence of saddles, with the descents to their ends, by B3LYP-D4 in C-PCM water, in PySCF, 9 runs (30 atoms): 382 to 1,212 s each on 16 vCPUs (AMD EPYC, Intel Xeon).", "relaxation of the lowest candidates by B3LYP-D4 in C-PCM water, in PySCF, 5 runs (30 atoms): 254 to 595 s each on 16 vCPUs (AMD EPYC, Intel Xeon).", "vibrations by B3LYP-D4 in C-PCM water, in PySCF, 9 runs (30 atoms): 510 to 837 s each on 32 vCPUs (AMD EPYC, Intel Xeon).", "search by a learned potential (OrbMol-v2) plus a model of solvation, 3 runs (12 to 18 atoms): 86 to 333 s each on 16 vCPUs (AMD EPYC).", "relaxation of the lowest candidates by B3LYP-D4 in C-PCM water, in PySCF (18 atoms): 219 s on 8 vCPUs (AMD EPYC).", "vibrations by B3LYP-D4 in C-PCM water, in PySCF (18 atoms): 297 s on 16 vCPUs (AMD EPYC).", "relaxation of the lowest candidates by B3LYP-D4 in C-PCM water, in PySCF, 4 runs (2 to 13 atoms): 12 to 127 s each on 4 vCPUs (AMD EPYC).", "vibrations by B3LYP-D4 in C-PCM water, in PySCF, 4 runs (2 to 13 atoms): 7 to 357 s each on 4 vCPUs (AMD EPYC).", "search by a learned potential (OrbMol-v2) plus a model of solvation, 2 runs (2 to 7 atoms): 11 to 22 s each on 4 vCPUs (AMD EPYC).", "def2-TZVPD single points in PySCF, in four functionals in SMD water, and in ωB97M-V also in C-PCM and a vacuum, 9 runs (30 atoms): 515 to 706 s each on 8 vCPUs (AMD EPYC, Intel Xeon).", "def2-TZVPD single points in PySCF, in four functionals in SMD water, and in ωB97M-V also in C-PCM and a vacuum, 5 runs (2 to 18 atoms): 11 to 250 s each on 4 vCPUs (AMD EPYC, Intel Xeon)."]}